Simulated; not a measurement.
{"formula": "NaNH2", "space_group": "Fddd", "property": "band gap under pressure", "method": {"name": "r²SCAN, from cells of slightly less and more volume with the shape and atoms relaxed, at 0 K", "program": "dft", "known_error": "In our tests of r²SCAN on nine mostly stiff crystals without moments, the gap's dE/d ln V was on average 1.0 eV from the measured one and its dE/dP 7 meV per GPa, though a soft crystal's error per GPa can be many times that."}, "notes": ["The remaining notes are on the crystal's structure and ground state.", "The gap in r²SCAN is typically 20 to 30% too narrow, by our tests."], "caution": "Some of these results are doubtful; see the notes after them.", "structure": {"origin_choice": 2, "cell": {"a": 7.843, "b": 9.01, "c": 10.192}, "sites": [["Na", "16g", 0.125, 0.125, 0.272], ["N", "16e", 0.366, 0.125, 0.125], ["H", "32h", 0.051, 0.3399, 0.804]], "relaxed_in": "r²SCAN", "starting_structure": "a measured one, of the deuterated compound, from the Crystallography Open Database"}, "values": {"gap_slope_with_pressure_meV_per_GPa": 145, "gap_slope_with_log_volume_eV": -1.34, "least_direct_gap_slope_with_log_volume_eV": -1.38, "hydrostatic_bulk_modulus_GPa": 9.3}, "ground_state": {"method": "r²SCAN", "program": "dft", "energy_above_hull_meV_per_atom": 0, "band_gap_eV": 2.4, "magnetic_order": "none"}, "notes_on_the_results": {"notes": ["With 2% less and more volume (steps of 0.02 in ln V), and the shape and atoms relaxed, the pressure changes by +0.20 and −0.17 GPa, which is a bulk modulus of 9.3 GPa. Each 1% of volume changes a by 0.62%, b by −0.12% and c by 0.51%.", "The r²SCAN gap changes by +27 meV when squeezed and by −26 meV when stretched, so dE/d ln V is −1.34 eV and dE/dP is 144.5 meV per GPa.", "The least direct gap changes by +29 meV when squeezed and by −26 meV when stretched, so its dE/d ln V is −1.38 eV and its dE/dP is 148.3 meV per GPa.", "Its elastic constants didn't settle whether the structure is mechanically stable, and these results are for it with its symmetry kept."]}, "run_times": {"this_property": ["r²SCAN relaxation in a fixed cell, 8 runs (16 atoms, 200 k-points): from 6 s (1 step) to 12 s (5 steps) on 16 vCPUs (AMD EPYC), summing to 64 s.", "r²SCAN single point with band energies, 3 runs (16 atoms, 4×4×4 k-mesh, bands at 50 k-points): 8 to 10 s each on 4 vCPUs (AMD EPYC), summing to 27 s.", "Together these used 19 vCPU-minutes."]}}